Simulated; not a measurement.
{"formula": "Ce2AcNpO8", "space_group": "Pmmm", "property": "magnetic ground state among collinear orders", "method": {"name": "r²SCAN", "program": "dft", "known_error": "On compounds of Ce, Yb and the actinides in our tests, it told rightly whether a magnet has a net moment or is an antiferromagnet in 29 of 41, and gave moments to 30 of 43 that have no magnetic order."}, "notes": ["The moments are spins alone, and a site's is that within a sphere whose radius is about 0.4 of its atom's shortest bond.", "A label such as O3 counts that element's sites, in the structure's order.", "The values with spin–orbit coupling rest on a further run, with no atom moved and the spins started along c. All the others leave it out. A small change in an actinide's spin doesn't show that the coupling matters little.", "A partly filled 5f shell has several states in r²SCAN, and a calculation can end in one that is up to 0.1 eV per atom above the lowest, with another gap and another ranking of the magnetic orders.", "The moments on neptunium are the spins alone, without the orbital moment, which opposes the spin and is usually as large or larger. The real moments on neptunium, and their order, may be quite different, or they may vanish.", "r²SCAN puts the filled 5f levels of neptunium too high and the empty ones too low, so the real gap may be much wider than r²SCAN's, as it was by 1.5 to 2 eV in our tests of three dioxides.", "With spin–orbit coupling a gap in r²SCAN is usually too narrow, so it needn't be nearer the real one than the gap without."], "caution": "Some of these results are doubtful; see the notes after them.", "values": {"magnetic_order": "antiferromagnetic", "kind_of_order_is_decided_in_this_method": true, "net_moment_μB_per_formula_unit": 0.0, "site_moments_μB": {"Np": [1.8, -1.8], "O3": [0.04, -0.04]}, "with_spin_orbit": {"sizes_of_spin_moments_μB": {"Np": 1.67}}, "without_it_on_the_same_k_points": {"sizes_of_spin_moments_μB": {"Np": 1.8}}, "list_of_orders": [{"order": "the ground state's order (spins opposed in all of the Np–Np pairs at 4.04 Å, all at 5.51 Å and all at 7.58 Å)", "energy_meV_per_magnetic_atom": -3.4}, {"order": "spins opposed in all of the Np–Np pairs at 4.04 Å, all at 5.51 Å and none at 7.58 Å", "energy_meV_per_magnetic_atom": -3.3}, {"order": "spins opposed in all of the Np–Np pairs at 4.04 Å, none at 5.51 Å and none at 7.58 Å", "energy_meV_per_magnetic_atom": -3.2}, {"order": "spins opposed in all of the Np–Np pairs at 4.04 Å, none at 5.51 Å and all at 7.58 Å", "energy_meV_per_magnetic_atom": -3.0}, {"order": "parallel spins", "energy_meV_per_magnetic_atom": 0}]}, "structure": {"cell": {"a": 4.039, "b": 5.513, "c": 7.585}, "sites": [["Ce", "2q", 0, 0, 0.2567], ["Ac", "1f", 0.5, 0.5, 0], ["Np", "1h", 0.5, 0.5, 0.5], ["O", "2m", 0, 0.2287, 0], ["O", "2n", 0, 0.2602, 0.5], ["O", "4v", 0.5, 0.2478, 0.2808]], "relaxed_in": "r²SCAN", "starting_structure": "a calculated one from the Alexandria database"}, "ground_state": {"method": "r²SCAN", "program": "dft", "energy_above_hull_meV_per_atom": 51}, "notes_on_the_results": {"notes": ["By their coarse meshes of k-points, the list's energies can be several meV off.", "The crystal's relaxation began in space group P2/m with 12 atoms in the primitive cell, and ended within 0.03 Å of the higher symmetry of space group Pmmm.", "Spins are opposed in all of the Np–Np pairs at 4.04 Å and in all at 5.51 Å. The spins form alternating (111) layers, 3.0 Å apart.", "This is the lowest state found from nine collinear starts. The list's distances and energies, per Np, are from rougher runs with fewer k-points, on the structure relaxed from parallel spins. With the two compared states relaxed and with the full k-points, this state lies 3.4 meV per Np below parallel spins. The list leaves out further states, from −0.3 up."]}}